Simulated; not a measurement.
{"formula": "GaAs3O9", "space_group": "Cc", "property": "infrared spectrum", "method": {"name": "r²SCAN, from the harmonic vibrations at Γ and the Born charges", "program": "dft", "known_error": "In our tests of r²SCAN on 200 measured infrared and Raman lines of 41 crystals, half of the frequencies were within 1.6% and nine in ten within 7%, soft ones worst, but no intensity was compared with a measurement."}, "notes": ["By symmetry, the optical modes are 37A′ + 38A″, seen in both Raman and infrared spectra.", "Only a few kinds of bond are examined in naming a mode's motion, so it may also stretch others.", "The lines are at their harmonic, transverse frequencies. Stability away from Γ wasn't calculated. Intensities are areas, averaged over directions and for a mole of the formula as it's written. A relative one has the largest as 100. Brackets give the direction of the field that is absorbed. Only the main shares of the kinetic energy are given.", "The remaining notes are on the crystal's structure and ground state.", "The gap in r²SCAN is typically 20 to 30% too narrow, by our tests."], "caution": "Some of these results are doubtful; see the notes after them.", "values": {"infrared_active_lines": 75, "strongest_line_cm-1": 869, "its_intensity_km_per_mol": 1194, "total_intensity_km_per_mol": 8258, "highest_polar_longitudinal_frequency_cm-1": 1017, "lines": [{"frequency_cm-1": 84, "symmetry": "A′ (⊥ b)", "relative_intensity": 0, "raman_active": true, "kinetic_energy": "O 64%, As 33%"}, {"frequency_cm-1": 86, "symmetry": "A″ (∥ b)", "relative_intensity": 0, "raman_active": true, "kinetic_energy": "O 61%, As 27%"}, {"frequency_cm-1": 91, "symmetry": "A″ (∥ b)", "relative_intensity": 0, "raman_active": true, "kinetic_energy": "As 49%, O 46%"}, {"frequency_cm-1": 104, "symmetry": "A″ (∥ b)", "relative_intensity": 0, "raman_active": true, "kinetic_energy": "As 49%, O 42%"}, {"frequency_cm-1": 112, "symmetry": "A′ (⊥ b)", "relative_intensity": 0, "raman_active": true, "kinetic_energy": "O 69%, Ga 17%"}, {"frequency_cm-1": 113, "symmetry": "A″ (∥ b)", "relative_intensity": 0, "raman_active": true, "kinetic_energy": "O 51%, As 39%"}, {"frequency_cm-1": 114, "symmetry": "A′ (⊥ b)", "relative_intensity": 0, "raman_active": true, "kinetic_energy": "As 51%, O 39%"}, {"frequency_cm-1": 132, "symmetry": "A′ (⊥ b)", "relative_intensity": 0, "raman_active": true, "kinetic_energy": "As 54%, O 37%"}, {"frequency_cm-1": 141, "symmetry": "A″ (∥ b)", "relative_intensity": 0, "raman_active": true, "kinetic_energy": "O 62%, As 33%"}, {"frequency_cm-1": 146, "symmetry": "A′ (⊥ b)", "relative_intensity": 0, "raman_active": true, "kinetic_energy": "O 55%, As 26%, Ga 18%"}, {"frequency_cm-1": 149, "symmetry": "A″ (∥ b)", "relative_intensity": 0, "raman_active": true, "kinetic_energy": "O 46%, As 28%, Ga 26%"}, {"frequency_cm-1": 172, "symmetry": "A′ (⊥ b)", "relative_intensity": 0, "raman_active": true, "kinetic_energy": "O 70%, As 16%"}, {"frequency_cm-1": 176, "symmetry": "A″ (∥ b)", "relative_intensity": 0, "raman_active": true, "kinetic_energy": "O 61%, As 34%"}, {"frequency_cm-1": 183, "symmetry": "A′ (⊥ b)", "relative_intensity": 1, "raman_active": true, "kinetic_energy": "O 54%, As 24%, Ga 23%"}, {"frequency_cm-1": 185, "symmetry": "A′ (⊥ b)", "relative_intensity": 8, "raman_active": true, "kinetic_energy": "O 63%, As 20%, Ga 17%"}, {"frequency_cm-1": 188, "symmetry": "A″ (∥ b)", "relative_intensity": 0, "raman_active": true, "kinetic_energy": "O 69%, As 17%"}, {"frequency_cm-1": 196, "symmetry": "A″ (∥ b)", "relative_intensity": 0, "raman_active": true, "kinetic_energy": "O 52%, As 28%, Ga 20%"}, {"frequency_cm-1": 205, "symmetry": "A′ (⊥ b)", "relative_intensity": 2, "raman_active": true, "kinetic_energy": "As 49%, O 48%"}, {"frequency_cm-1": 206, "symmetry": "A″ (∥ b)", "relative_intensity": 0, "raman_active": true, "kinetic_energy": "Ga 43%, O 39%, As 18%"}, {"frequency_cm-1": 212, "symmetry": "A′ (⊥ b)", "relative_intensity": 7, "raman_active": true, "kinetic_energy": "O 50%, Ga 26%, As 24%"}, {"frequency_cm-1": 218, "symmetry": "A″ (∥ b)", "relative_intensity": 3, "raman_active": true, "kinetic_energy": "O 73%, As 21%"}, {"frequency_cm-1": 223, "symmetry": "A′ (⊥ b)", "relative_intensity": 8, "raman_active": true, "kinetic_energy": "O 59%, Ga 31%"}, {"frequency_cm-1": 230, "symmetry": "A″ (∥ b)", "relative_intensity": 4, "raman_active": true, "kinetic_energy": "O 50%, As 31%, Ga 19%"}, {"frequency_cm-1": 239, "symmetry": "A″ (∥ b)", "relative_intensity": 20, "raman_active": true, "kinetic_energy": "Ga 48%, O 38%"}, {"frequency_cm-1": 243, "symmetry": "A′ (⊥ b)", "relative_intensity": 16, "raman_active": true, "kinetic_energy": "O 55%, As 27%, Ga 18%"}, {"frequency_cm-1": 255, "symmetry": "A″ (∥ b)", "relative_intensity": 1, "raman_active": true, "kinetic_energy": "O 69%, As 23%"}, {"frequency_cm-1": 258, "symmetry": "A′ (⊥ b)", "relative_intensity": 2, "raman_active": true, "kinetic_energy": "O 73%"}, {"frequency_cm-1": 267, "symmetry": "A′ (⊥ b)", "relative_intensity": 0, "raman_active": true, "kinetic_energy": "O 70%, As 27%"}, {"frequency_cm-1": 272, "symmetry": "A″ (∥ b)", "relative_intensity": 0, "raman_active": true, "kinetic_energy": "O 66%, As 33%"}, {"frequency_cm-1": 282, "symmetry": "A″ (∥ b)", "relative_intensity": 14, "raman_active": true, "kinetic_energy": "O 75%, As 21%"}, {"frequency_cm-1": 284, "symmetry": "A″ (∥ b)", "relative_intensity": 17, "raman_active": true, "kinetic_energy": "O 79%, As 19%"}, {"frequency_cm-1": 284, "symmetry": "A′ (⊥ b)", "relative_intensity": 16, "raman_active": true, "kinetic_energy": "O 73%, As 21%"}, {"frequency_cm-1": 291, "symmetry": "A′ (⊥ b)", "relative_intensity": 5, "raman_active": true, "kinetic_energy": "O 68%, As 24%"}, {"frequency_cm-1": 313, "symmetry": "A′ (⊥ b)", "relative_intensity": 4, "raman_active": true, "kinetic_energy": "O 70%, As 26%"}, {"frequency_cm-1": 314, "symmetry": "A″ (∥ b)", "relative_intensity": 5, "raman_active": true, "kinetic_energy": "O 63%, As 33%"}, {"frequency_cm-1": 324, "symmetry": "A′ (⊥ b)", "relative_intensity": 2, "raman_active": true, "kinetic_energy": "O 76%, As 16%"}, {"frequency_cm-1": 329, "symmetry": "A″ (∥ b)", "relative_intensity": 0, "raman_active": true, "kinetic_energy": "O 78%, As 21%"}, {"frequency_cm-1": 335, "symmetry": "A′ (⊥ b)", "relative_intensity": 15, "raman_active": true, "kinetic_energy": "O 81%, As 19%"}, {"frequency_cm-1": 338, "symmetry": "A″ (∥ b)", "relative_intensity": 1, "raman_active": true, "kinetic_energy": "O 82%, As 17%"}, {"frequency_cm-1": 358, "symmetry": "A″ (∥ b)", "relative_intensity": 1, "raman_active": true, "kinetic_energy": "O 83%, As 16%"}, {"frequency_cm-1": 371, "symmetry": "A′ (⊥ b)", "relative_intensity": 3, "raman_active": true, "kinetic_energy": "O 87%"}, {"frequency_cm-1": 380, "symmetry": "A′ (⊥ b)", "relative_intensity": 5, "raman_active": true, "kinetic_energy": "O 80%, As 15%"}, {"frequency_cm-1": 385, "symmetry": "A″ (∥ b)", "relative_intensity": 2, "raman_active": true, "kinetic_energy": "O 80%"}, {"frequency_cm-1": 394, "symmetry": "A″ (∥ b)", "relative_intensity": 1, "raman_active": true, "kinetic_energy": "O 81%"}, {"frequency_cm-1": 403, "symmetry": "A′ (⊥ b)", "relative_intensity": 14, "raman_active": true, "kinetic_energy": "O 71%, As 20%"}, {"frequency_cm-1": 408, "symmetry": "A′ (⊥ b)", "relative_intensity": 7, "raman_active": true, "kinetic_energy": "O 83%"}, {"frequency_cm-1": 423, "symmetry": "A″ (∥ b)", "relative_intensity": 2, "raman_active": true, "kinetic_energy": "O 79%, As 18%"}, {"frequency_cm-1": 427, "symmetry": "A′ (⊥ b)", "relative_intensity": 15, "raman_active": true, "kinetic_energy": "O 71%, As 19%"}, {"frequency_cm-1": 436, "symmetry": "A″ (∥ b)", "relative_intensity": 0, "raman_active": true, "kinetic_energy": "O 77%"}, {"frequency_cm-1": 451, "symmetry": "A′ (⊥ b)", "relative_intensity": 12, "raman_active": true, "kinetic_energy": "O 79%, As 16%"}, {"frequency_cm-1": 458, "symmetry": "A″ (∥ b)", "relative_intensity": 0, "raman_active": true, "kinetic_energy": "O 75%, As 17%"}, {"frequency_cm-1": 476, "symmetry": "A′ (⊥ b)", "relative_intensity": 4, "raman_active": true, "kinetic_energy": "O 68%, As 30%"}, {"frequency_cm-1": 499, "symmetry": "A″ (∥ b)", "relative_intensity": 7, "raman_active": true, "kinetic_energy": "O 65%, As 31%"}, {"frequency_cm-1": 499, "symmetry": "A′ (⊥ b)", "relative_intensity": 9, "raman_active": true, "kinetic_energy": "O 63%, As 36%"}, {"frequency_cm-1": 503, "symmetry": "A″ (∥ b)", "relative_intensity": 6, "raman_active": true, "kinetic_energy": "O 66%, As 33%"}, {"frequency_cm-1": 546, "symmetry": "A′ (⊥ b)", "relative_intensity": 11, "raman_active": true, "kinetic_energy": "O 66%, As 33%"}, {"frequency_cm-1": 552, "symmetry": "A″ (∥ b)", "relative_intensity": 1, "raman_active": true, "kinetic_energy": "O 66%, As 34%"}, {"frequency_cm-1": 802, "symmetry": "A′ (⊥ b)", "relative_intensity": 58, "raman_active": true, "kinetic_energy": "O 93%", "motion": "stretches As–O"}, {"frequency_cm-1": 820, "symmetry": "A″ (∥ b)", "relative_intensity": 0, "raman_active": true, "kinetic_energy": "O 90%", "motion": "stretches As–O"}, {"frequency_cm-1": 828, "symmetry": "A′ (⊥ b)", "relative_intensity": 1, "raman_active": true, "kinetic_energy": "O 86%", "motion": "stretches As–O"}, {"frequency_cm-1": 832, "symmetry": "A″ (∥ b)", "relative_intensity": 98, "raman_active": true, "kinetic_energy": "O 89%", "motion": "stretches As–O"}, {"frequency_cm-1": 869, "symmetry": "A′ (⊥ b)", "relative_intensity": 100, "raman_active": true, "kinetic_energy": "O 88%", "motion": "stretches As–O"}, {"frequency_cm-1": 869, "symmetry": "A″ (∥ b)", "relative_intensity": 16, "raman_active": true, "kinetic_energy": "O 87%", "motion": "stretches As–O"}, {"frequency_cm-1": 896, "symmetry": "A′ (⊥ b)", "relative_intensity": 4, "raman_active": true, "kinetic_energy": "O 78%, As 22%", "motion": "stretches As–O"}, {"frequency_cm-1": 903, "symmetry": "A″ (∥ b)", "relative_intensity": 1, "raman_active": true, "kinetic_energy": "O 81%, As 19%", "motion": "stretches As–O"}, {"frequency_cm-1": 918, "symmetry": "A″ (∥ b)", "relative_intensity": 3, "raman_active": true, "kinetic_energy": "O 91%", "motion": "stretches As–O"}, {"frequency_cm-1": 919, "symmetry": "A′ (⊥ b)", "relative_intensity": 12, "raman_active": true, "kinetic_energy": "O 91%", "motion": "stretches As–O"}, {"frequency_cm-1": 920, "symmetry": "A′ (⊥ b)", "relative_intensity": 50, "raman_active": true, "kinetic_energy": "O 87%", "motion": "stretches As–O"}, {"frequency_cm-1": 927, "symmetry": "A″ (∥ b)", "relative_intensity": 27, "raman_active": true, "kinetic_energy": "O 86%", "motion": "stretches As–O"}, {"frequency_cm-1": 940, "symmetry": "A′ (⊥ b)", "relative_intensity": 17, "raman_active": true, "kinetic_energy": "O 89%", "motion": "stretches As–O"}, {"frequency_cm-1": 944, "symmetry": "A″ (∥ b)", "relative_intensity": 2, "raman_active": true, "kinetic_energy": "O 93%", "motion": "stretches As–O"}, {"frequency_cm-1": 950, "symmetry": "A″ (∥ b)", "relative_intensity": 9, "raman_active": true, "kinetic_energy": "O 90%", "motion": "stretches As–O"}, {"frequency_cm-1": 952, "symmetry": "A′ (⊥ b)", "relative_intensity": 24, "raman_active": true, "kinetic_energy": "O 88%", "motion": "stretches As–O"}, {"frequency_cm-1": 970, "symmetry": "A′ (⊥ b)", "relative_intensity": 12, "raman_active": true, "kinetic_energy": "O 90%", "motion": "stretches As–O"}, {"frequency_cm-1": 1017, "symmetry": "A″ (∥ b)", "relative_intensity": 0, "raman_active": true, "kinetic_energy": "O 82%, As 18%", "motion": "stretches As–O"}]}, "structure": {"cell": {"a": 13.481, "b": 6.665, "c": 9.672, "beta": 126.99}, "sites": [["Ga", "4a", 0, 0.2343, 0], ["As", "4a", 0.1295, 0.104, 0.8167], ["As", "4a", 0.2393, 0.4605, 0.7281], ["As", "4a", 0.3694, 0.0806, 0.6803], ["O", "4a", 0.0122, 0.1046, 0.8276], ["O", "4a", 0.1217, 0.0455, 0.1757], ["O", "4a", 0.1427, 0.3471, 0.7668], ["O", "4a", 0.1495, 0.3823, 0.0697], ["O", "4a", 0.2655, 0.2755, 0.6255], ["O", "4a", 0.2779, 0.0851, 0.0107], ["O", "4a", 0.3628, 0.4584, 0.4154], ["O", "4a", 0.404, 0.0309, 0.3562], ["O", "4a", 0.4819, 0.166, 0.6757]], "relaxed_in": "r²SCAN", "starting_structure": "a calculated one from the Alexandria database"}, "ground_state": {"method": "r²SCAN", "program": "dft", "energy_above_hull_meV_per_atom": 34, "magnetic_order": "none"}, "notes_on_the_results": {"notes": ["The second strongest line, at 832 cm⁻¹, is 98% as strong as the strongest, so a small error could make them change places.", "The Born charges, as means over directions and each element's atoms, are 3.79 for Ga, 3.76 for As and −1.67 for O. A line's dipole needn't follow from the mean Born charges, since their principal values run from −3.52 to −0.95 for O."]}, "run_times": {"this_property": ["r²SCAN DFPT Γ-point phonons, permittivity and Born charges with their ground state (26 atoms, 36 k-points, further k-points of its own for the field's response): 3.5 min on 16 vCPUs (Intel Xeon)."]}}